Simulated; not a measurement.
{"formula": "BaBPO5", "space_group": "P3_221", "property": "band gap", "method": {"name": "HSE06, without phonons or spin–orbit coupling, but for the values that name the coupling", "program": "dft"}, "structure": {"cell": {"a": 7.136, "c": 6.996}, "sites": [["Ba", "3a", 0.3939, 0, "2/3"], ["B", "3a", 0.9068, 0, "2/3"], ["P", "3b", 0.389, 0, "1/6"], ["O", "3b", 0.9596, 0, "1/6"], ["O", "6c", 0.1391, 0.3217, 0.9632], ["O", "6c", 0.1432, 0.5702, 0.7006]], "relaxed_in": "r²SCAN", "starting_structure": "a measured one from the Crystallography Open Database"}, "values": {"band_gap_eV": 7.53, "gap_type": "direct", "valence_top_at": "Γ", "conduction_bottom_at": "Γ", "least_direct_gap_eV": 7.53, "band_gap_with_spin_orbit_eV": 7.53}, "ground_state": {"method": "r²SCAN", "program": "dft", "energy_above_hull_meV_per_atom": 0, "band_gap_eV": 6.4, "magnetic_order": "none"}, "notes_on_the_results": {"notes": ["Spin–orbit coupling doesn't change the gap in r²SCAN on this structure, and so is taken not to change HSE06's."], "on_the_method": {"known_error": "In our tests on 19 crystals other than halides to which it gave over 6 eV, HSE06 missed the measured gap, mostly an edge of absorption, by 0.65 eV on average, and was usually too narrow."}}, "run_times": {"this_property": ["HSE06 single point (24 atoms, 18 k-points): 22 s on 16 vCPUs (AMD EPYC).", "r²SCAN+SOC single point with band energies (24 atoms, 48 k-points, with a search for the band edges): 5.1 min on 16 vCPUs (AMD EPYC).", "Together these used 87 vCPU-minutes.", "Of these, the runs added for a study of the band edges with spin–orbit coupling used 82 vCPU-minutes."]}}